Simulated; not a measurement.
{"material": "amorphous Ge₄₅Te₅₅", "family": "infrared chalcogenide glasses", "design": {"base": "Ge", "second": "Te", "second_percent": 55, "third": null, "third_percent": 0, "fourth": null, "fourth_percent": 0}, "nominal_atomic_percent": {"Ge": 45.0, "Te": 55.0}, "method": "A learned potential (a NEP) cooled 6 melts of about 100 atoms (starting temperature 1200 K) at 0.7 to 6.3 K/ps, under 0.3 GPa, and another, PET-MAD, annealed them. r²SCAN+rVV10 then relaxed each glass's atoms and volume at 0 K. The melts were cooled under a load, which was chosen to bring six trial glasses near their measured densities. So fast a quench leaves more disorder than a real glass has, and the composition may really crystallise or unmix. The cells were relaxed in r²SCAN+rVV10 at one k-point, without spin, first by VASP and then more tightly by our DFT code, which moved a cell's atoms by up to 1.00 Å. The density, the neighbours, the spectrum and HSE06's levels are our DFT code's, of the cells as it left them. The moduli, the formation energy and any dielectric constant are VASP's, of the cells as VASP had left them. A cell counts as relaxed if no force is over 0.15 eV/Å. A learned potential proposes how the ions follow a strain or a field, and directions in which it slides are pinned. That can leave one cell's modulus a fifth too high. The moduli are Voigt's averages, an upper bound. Neighbours are counted within 0.4 Å of the sum of their covalent radii but not across four-membered rings, and their means are over the atoms. The mean bond length averages each kind of bond's median. The formation energy is from the elements' crystals and molecules, whose runs had their own cutoff and k-meshes, with no correction. The electrons' responses are plain r²SCAN's. The spectrum is our DFT code's, of independent electrons on a 2×2×2 mesh, with the empty bands raised by HSE06's shift. Tauc's line is fitted where α is 100,000 to 400,000 per cm. The index is at 1550 nm, from that spectrum alone. The index leaves out the defects' absorption, below the Tauc gap or under 0.25 eV in r²SCAN. A nearly gapless cell's index can be a fifth from the others'. The gap between a cell's HSE06 levels is left out where its gap at Γ in r²SCAN+rVV10 is under 0.25 eV, as such a cell may have a lower state with spin. In plain r²SCAN the mean gap of the cells whose HSE06 gaps are given is 0.28 eV at Γ, but 0.04 eV on the spectrum's mesh, so a gap at Γ can overstate a cell's band gap.", "check_against_measurements": {"summary": "Against measurements on chalcogenide films and glasses, this method's mean error, and its root-mean-square error in a change, were: density 3% low and 4% (32 cases, and 1 with no value); Young's modulus 14% low and 20% (32 cases); index 7% high and 11% (18 cases); dielectric constant κ 4% high and 24% (8 cases, and 2 with no value); Tauc gap 22% low and 29% (27 cases). Over amorphous materials of all sorts, they were 1% high and 2% for 50 bond lengths, and 1% high and 13% for 53 coordination numbers. Between like materials the Tauc gap did no better than predicting no change. There were too few cases to judge dielectric constant κ. No formation energy or thermal conductivity was compared. The check didn't have our DFT code's relaxation, spectra and levels, so the errors with those are untested.", "properties": {"density": {"bar": "met", "least_change_taken_as_resolved": "10%"}, "Young's modulus": {"bar": "missed, with an error in a change of 20%, against a bar of 13% and 44% for predicting no change", "least_change_taken_as_resolved": "22%"}, "refractive index": {"bar": "missed, with an error in a change of 11%, against a bar of 3.5% and 22% for predicting no change", "least_change_taken_as_resolved": "13%"}, "mean bond length": {"bar": "missed, with an error in a change of 2.7% among films, against a bar of 2% and 22% for predicting no change", "least_change_taken_as_resolved": "4%"}, "mean coordination number": {"bar": "missed, with an error in a change of 13% (15% among films), against a bar of 10% and 69% for predicting no change", "least_change_taken_as_resolved": "17%"}}, "failed": {"Tauc gap, between like materials": "an error in a change of 29%, against a bar of 9% and 24% for predicting no change"}}, "density_g_per_cm3": {"mean": 5.552, "standard_error": 0.015, "cells": 6}, "youngs_modulus_gpa": null, "refractive_index": {"mean": 4.841, "standard_error": 0.063, "cells": 6}, "mean_coordination": {"mean": 2.92, "standard_error": 0.014, "cells": 6}, "mean_bond_length_angstrom": {"mean": 2.721, "standard_error": 0.008, "cells": 6}, "formation_energy_ev_per_atom": {"mean": 0.061, "standard_error": 0.003, "cells": 6}, "reuss_lower_bound_on_youngs_modulus_gpa": null, "neighbours": {"Ge": {"Ge": {"number": 0.526, "median_distance_angstrom": 2.573}, "Te": {"number": 2.919, "median_distance_angstrom": 2.73}}, "Te": {"Ge": {"number": 2.388, "median_distance_angstrom": 2.73}, "Te": {"number": 0.103, "median_distance_angstrom": 2.916}}}, "each_cells_hse06_gap_between_levels_at_gamma_ev": [null, null, 0.353, null, 0.513, null], "hse06_shift_of_the_spectrum_ev": 0.222, "each_cells_refractive_index": [4.782, 5.006, 4.646, 4.735, 4.887, 5.027], "notes_on_the_results": {"why_null": "Values of youngs_modulus_gpa and reuss_lower_bound_on_youngs_modulus_gpa that aren't known to be sound are left out.", "remarks": ["4 of the 6 melts showed Bragg peaks at first, and ended amorphous only when cooled again, faster.", "Cell 1 gave no response to a field. As VASP had left it, its gap in r²SCAN is under 0.25 eV, which is too narrow for a finite field.", "Cell 2 gave no response to a field. As VASP had left it, its gap in r²SCAN is under 0.25 eV, which is too narrow for a finite field.", "Cell 3 gave no response to a field. As VASP had left it, its gap in r²SCAN is under 0.25 eV, which is too narrow for a finite field.", "Cell 4 gave no response to a field. As VASP had left it, its gap in r²SCAN is under 0.25 eV, which is too narrow for a finite field.", "HSE06's highest filled and lowest empty levels at Γ may be a defect's.", "HSE06's shift is how much further apart it puts the six levels on each side of the gap, on average, than r²SCAN does.", "No Tauc gap is given, since the fitted line ends below the cells' lowest transitions.", "The cells that have a spectrum have a mean density of 5.552 g/cm³.", "These cells' mean spectrum absorbs at the index's wavelength (α is about 100,000 cm⁻¹), so that figure is the real part."]}, "run_times": ["melt and quench on a learned NEP in LAMMPS, and an anneal on PET-MAD-S 1.6, 6 runs (100 atoms): 1,172 to 1,862 s each on 4 vCPUs (AMD EPYC).", "r²SCAN+rVV10 relaxation in our DFT code, 6 runs (100 atoms): 55 to 190 s each on 8 vCPUs (AMD EPYC).", "r²SCAN optical spectrum and HSE06 levels in our DFT code, 6 runs (100 atoms): 112 to 236 s each on 16 vCPUs (AMD EPYC)."]}